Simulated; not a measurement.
{"formula": "AgAlO2", "space_group": "P6_3/mmc", "property": "self-trapping of a carrier as a small polaron", "of": {"carrier": "electron"}, "method": {"name": "r²SCAN supercell at one k-point, searched from several distortions in PBEsol, with the carrier's self-interaction avoided by taking its energy from an orbital of the distorted, neutral cell and its forces from a run with a twentieth of it", "program": "VASP 6.6.1, with our DFT code for the permittivities", "known_error": "In 34 cases in oxides and halides, of which only three were free holes, it agreed with measurement on whether a carrier traps itself."}, "notes": ["A starting distortion around a single atom was calculated for Ag, and for no other element.", "The remaining notes are on the crystal's structure and ground state.", "r²SCAN puts Cu's and Ag's filled d levels too high, so such a compound's gap is typically 0.8 to 1.5 eV too narrow, and can close."], "structure": {"cell": {"a": 2.88, "c": 12.26}, "sites": [["Ag", "2c", "1/3", "2/3", 0.25], ["Al", "2a", 0, 0, 0], ["O", "4f", "1/3", "2/3", 0.0779]], "relaxed_in": "r²SCAN", "starting_structure": "a measured one from the Crystallography Open Database"}, "values": {"trapping_energy_eV": 0.0}, "ground_state": {"method": "r²SCAN", "program": "our DFT code", "energy_above_hull_meV_per_atom": 0, "magnetic_order": "none"}, "notes_on_the_results": {"notes": ["The supercell has 96 atoms, and its images lie 10.0 Å apart. In that cell, at one mean-value k-point, away from Γ, VASP relaxed two starting distortions with PBEsol, in which none bound the electron, and then the likeliest of them with r²SCAN. In r²SCAN, at that k-point, the undistorted cell's lowest empty orbital is 60% on Ag and 38% on O, counting only what lies within spheres about the atoms, which would miss much of it if it is s-like.", "No self-trapped electron was found. From the likeliest starting structure it spread too far to count as localised in both functionals, even when the forces that it exerts on the atoms were artificially increased. So the trapping energy is given as 0. A large polaron, wider than the cell, isn't ruled out."]}, "run_times": {"this_property": ["Our DFT code, r²SCAN single point (8 atoms, 128 k-points): 5 s on 4 vCPUs (AMD EPYC).", "Our DFT code, r²SCAN DFPT Γ-point phonons, permittivity and Born charges with their ground state (8 atoms, 300 k-points, further k-points of its own for the field's response): 13 s on 16 vCPUs (AMD EPYC).", "pydefect, finite-size charge corrections: 4 s on 4 vCPUs (Intel Xeon)."]}}